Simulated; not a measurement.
{"formula": "Ag3Ni3PdO8", "space_group": "C2/m", "property": "magnetocrystalline anisotropy and orbital moments", "method": {"name": "r²SCAN with spin–orbit coupling, by second variation with a local stand-in for r²SCAN's exchange–correlation kernel in the spins' response", "program": "dft", "known_error": "On 20 ferromagnetic metals in our tests, given their measured structures and orders, it had the measured easy direction for 15 and the anisotropy constant within a factor of two for 10, but another order can reverse its sign."}, "notes": ["These values belong to the calculated collinear order, which may well not be the real one, and another order would have others.", "The finest k-mesh has 1,920 points, with 109 empty bands and a smearing of 0.1 eV.", "The remaining notes are on the crystal's structure and ground state.", "r²SCAN+U can choose the wrong magnetic order, or give one to a crystal that really has none."], "caution": "The crystal's structure or ground state is in some doubt; see the notes after the results.", "values": {"anisotropy_constant_MJ_per_m3": null}, "structure": {"cell": {"a": 10.426, "b": 5.776, "c": 7.438, "beta": 124.23}, "sites": [["Ag", "2a", 0, 0, 0], ["Ag", "4e", 0.25, 0.25, 0], ["Ni", "2c", 0, 0, 0.5], ["Ni", "4f", 0.25, 0.25, 0.5], ["Pd", "2d", 0, 0.5, 0.5], ["O", "4i", 0.1106, 0, 0.3386], ["O", "4i", 0.3924, 0, 0.652], ["O", "8j", 0.1454, 0.2417, 0.6701]], "relaxed_in": "r²SCAN+U (U = 2.4 eV on Ni)", "starting_structure": "a calculated one from the Alexandria database"}, "ground_state": {"method": "r²SCAN+U", "program": "dft", "energy_above_hull_meV_per_atom": 19, "magnetic_order": "ferrimagnetic", "kind_of_order_is_decided_in_this_method": false}, "notes_on_the_results": {"notes": ["None of the figures below is given as a value, since it is an oxide or a halide that comes out as a metal, which is often false and then spoils the anisotropy.", "Spin–orbit coupling is added to the collinear state by second variation. In r²SCAN the spin moments within atomic spheres are Ni1 −1.02, Ni2 0.90, O1 −0.09, O2 −0.05, O3 0.08 μB. This calculation leaves out the U, so its moments and gap differ from the ground state's. The net spin moment gives μ₀M = 0.05 T.", "The easiest direction comes out as [−0.78 0 1]. Spins along [0.69 0 1] cost 0.135 meV per magnetic atom more, and along b, the hardest, 0.184. The barrier between the first two is K = 0.350 MJ/m³, to within about 0.006 from the k-points and their smearing.", "Orbital moments within atomic spheres, in second variation, with the spins along [−0.78 0 1] and then along [0.69 0 1], and positive where parallel to the atom's spin: Ni1 0.026 and 0.051; Ni2 0.016 and 0.055 μB.", "In the calculated order, spins are parallel out to 2.89 Å, and opposed in all of the Ni1–Ni2 pairs at 2.98 Å. An element's sites are numbered as they come in the structure. The real crystal's pattern can be another.", "The remaining notes are on the crystal's structure and ground state.", "The magnetic order is undecided, since the lowest states are too close to rank with confidence.", "The crystal comes out as a metal with its U, which suits insulators: a U favours moments, and an order of charges or orbitals that would open a gap can be missed."]}, "run_times": {"this_property": ["r²SCAN single point with force-theorem magnetic anisotropy, 2 runs (15 atoms, 240 k-points, spin-polarised): 66 s and 4.5 min (1,920-point k-mesh for the non-self-consistent bands) on 16 vCPUs (AMD EPYC).", "pymatgen, Ewald sums of magnetic dipoles: 1 s on 4 vCPUs (AMD EPYC).", "Together these used 90 vCPU-minutes."]}}